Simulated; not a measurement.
{"formula": "MnNi15Ge4", "space_group": "P4/mmm", "property": "relaxed structure and formation energy", "method": {"name": "r²SCAN", "program": "dft", "known_error": "On magnetic metals in our tests, it missed measured formation enthalpies by 0.08 eV per atom and volumes by 2% on average. Its competing phases and elements may have used any of our builds. Put on one zero, their energies agreed within 0.13 meV per atom in nine of ten, but about one magnetic run in fifty ended in another state."}, "notes": ["A learned potential took the relaxation's first steps, and DFT finished it. No distortion of lower symmetry was looked for, except any that an order of spins or orbitals brings, so the crystal may be unstable against one.", "The hull is built from a list of measured and predicted phases of these elements, in the same method. Most of those were relaxed by a learned potential and then loosely by DFT, which in a few left the potential's cell as it was.", "In our tests the cohesive energies of 22 transition metals missed by 0.4 eV per atom on average, and a compound carries its elements' errors in proportion.", "The states at the Fermi level are averaged over about 0.1 eV.", "A label such as Ni1 counts that element's sites, in the structure's order.", "The formation energy is relative to antiferromagnetic δ-Mn (lower in r²SCAN than its usual form), ferromagnetic fcc Ni and diamond Ge.", "Our list of phases has no other structure of this formula, so none was compared.", "r²SCAN can give a metal moments that are too large, or that the real one lacks, and can choose the wrong order."], "caution": "Some of these results are doubtful; see the notes after them.", "values": {"formation_energy_eV_per_atom": -0.227, "energy_above_hull_meV_per_atom": 9, "cohesive_energy_eV_per_atom": 4.65, "band_gap_eV": 0.0, "states_at_fermi_level_per_eV_per_atom": 0.56, "unenhanced_sommerfeld_coefficient_mJ_per_K2_per_mol_of_atoms": 1.31, "density_g_per_cm3": 9.19, "volume_Å3_per_atom": 11.08, "magnetic_order": "ferromagnetic", "kind_of_order_is_decided_in_this_method": false, "net_moment_μB_per_formula_unit": 7.32, "dimensions_of_bonding": 3, "is_polar": false, "nearest_neighbours_Å": {"Ni–Ge": 2.48, "Ni–Ni": 2.48, "Mn–Ni": 2.5}, "neighbours": {"Mn": "12 Ni (4 at 2.50 and 8 at 2.51 Å) [cuboctahedron]", "Ni1": "4 Mn at 2.50 Å and 8 Ni at 2.51 Å [cuboctahedron]", "Ni2, Ni3, Ni4 and Ni6": "8 Ni at 2.48 to 2.51 Å and 4 Ge at 2.50 to 2.51 Å [cuboctahedron]", "Ni5": "2 Ge at 2.48 Å, 8 Ni (4 at 2.50 and 4 at 2.51 Å) and 2 Mn at 2.51 Å [cuboctahedron]", "Ge1 and Ge2": "12 Ni at 2.48 to 2.51 Å [cuboctahedron]"}, "shortest_distances_of_other_pairs_Å": {"Mn–Ge": 3.53, "Ge–Ge": 3.53, "Mn–Mn": 3.54}, "lowest_mixture_of_other_formulas": [{"formula": "Ni3Ge", "space_group": "Pm-3m", "share_of_atoms": 0.8, "formation_energy_eV_per_atom": -0.244, "structure_is_from": "the Materials Project"}, {"formula": "MnNi3", "space_group": "Pm-3m", "share_of_atoms": 0.2, "formation_energy_eV_per_atom": -0.203, "structure_is_from": "the Materials Project"}], "energy_above_that_mixture_meV_per_atom": 9}, "structure": {"cell": {"a": 3.54, "c": 17.682}, "sites": [["Mn", "1a", 0, 0, 0], ["Ni", "1c", 0.5, 0.5, 0], ["Ni", "2e", 0, 0.5, 0.5], ["Ni", "2h", 0.5, 0.5, 0.2017], ["Ni", "2h", 0.5, 0.5, 0.4004], ["Ni", "4i", 0, 0.5, 0.1008], ["Ni", "4i", 0, 0.5, 0.3003], ["Ge", "2g", 0, 0, 0.1994], ["Ge", "2g", 0, 0, 0.4003]], "relaxed_in": "r²SCAN", "before_relaxation": {"source": "a calculated one from the Alexandria database", "space_group": "P4/mmm", "cell": {"a": 3.581, "c": 17.806}, "sites": [["Mn", "1a", 0, 0, 0], ["Ni", "1c", 0.5, 0.5, 0], ["Ni", "2e", 0, 0.5, 0.5], ["Ni", "2h", 0.5, 0.5, 0.2002], ["Ni", "2h", 0.5, 0.5, 0.3999], ["Ni", "4i", 0, 0.5, 0.0995], ["Ni", "4i", 0, 0.5, 0.2996], ["Ge", "2g", 0, 0, 0.1985], ["Ge", "2g", 0, 0, 0.3997]]}}, "notes_on_the_results": {"notes": ["The relaxed crystal is itself among the listed phases, one from Alexandria.", "The magnetic order is undecided, since the lowest states are too close to rank with confidence."]}, "run_times": {"relaxation_and_ground_state": ["The learned potential PET-OMat, first guess at the structure, which DFT may not use (20 atoms): 11 s on 4 vCPUs (AMD EPYC).", "r²SCAN single point, 7 runs (20 atoms, spin-polarised): from 36 s (162 k-points, light settings) to 7.3 min (1,014 k-points) on 4 vCPUs, summing to 13 min.", "r²SCAN single point, 11 runs (spin-polarised): from 8 s (20 atoms, 196 k-points, light settings) to 4.5 min (80 atoms, 64 k-points, light settings) on 16 vCPUs, summing to 16 min.", "r²SCAN relaxation (20 atoms, 256 k-points, spin-polarised, 5 steps): 2.9 min on 4 vCPUs (Intel Xeon Platinum 8259CL).", "r²SCAN single point with band energies (20 atoms, 968 k-points, bands at 130 k-points, spin-polarised): 4.3 min on 4 vCPUs (AMD EPYC).", "Together these used 5.6 vCPU-hours."]}}